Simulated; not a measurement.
{"formula": "Mg2Rh4SnGe", "space_group": "P4/mmm", "property": "optical response and colour of a metal", "method": {"name": "r²SCAN", "program": "dft", "known_error": "In our tests on 21 metals, its reflectance near 633 nm missed the measured one by 4 percentage points in the median, but by 19 to 28 in copper, TiN and AuAl₂, and in an earlier test by 38 in VN."}, "notes": ["The spectrum is that of independent particles, without local fields or spin–orbit coupling. The free electrons' damping isn't calculated, but taken as 0.1 eV. The transitions between bands are smeared by 0.1 eV, and their lifetimes, which would smooth peaks and dips, are left out.", "A reflectance is a flat surface's at normal incidence, and the colour is that of its mirror reflection in daylight. They and ε are means over polarisations. The film is free-standing and has that mean ε, and the sunlight is AM1.5G. The sphere is far smaller than the wavelength, and a value for a range is a mean over photon energy.", "The lowest plasmon is taken as the first energy at which ε₁ rises through zero with an ε₂ under 2, or under 5 if that zero is sharp. The strongest peak of energy loss can lie far higher. Over 8 eV ε₁ often grazes zero, so the plasmon can be many eV wide, and another zero could have counted. Its energy hasn't been tested against measurement."], "values": {"unscreened_plasma_energy_of_free_electrons_eV": 4.39, "polarisation_of_plasmon_and_onset": "none, as they are those of the mean ε", "lowest_plasmon_eV": 18.97, "interband_onset_eV": null, "reflectance_percent": {"450 nm": 43, "550 nm": 49, "633 nm": 47, "650 nm": 47}, "permittivity_at_633_nm": {"ε1": 3.0, "ε2": 16}, "interband_ε2": {"0.5 eV": 20, "0.75 eV": 25, "1 eV": 23, "1.25 eV": 21, "1.5 eV": 18, "2 eV": 15, "3 eV": 12, "5 eV": 10}, "colour_CIELAB": {"L*": 75, "a*": -4, "b*": 5, "C*": 6}, "sunlight_absorbed_by_an_opaque_piece_percent": 48, "daylight_through_a_10_nm_film_percent": 28, "width_of_hyperbolic_range_eV": 0.0, "absorption_of_a_small_sphere_in_water_um2_per_um3": {"400 to 700 nm": 17, "700 to 1350 nm": 6.9}, "mean_interband_ε2_from_800_to_2500_nm": 22}, "structure": {"cell": {"a": 4.35, "c": 6.211}, "sites": [["Mg", "1a", 0, 0, 0], ["Mg", "1d", 0.5, 0.5, 0.5], ["Rh", "4i", 0, 0.5, 0.2392], ["Sn", "1b", 0, 0, 0.5], ["Ge", "1c", 0.5, 0.5, 0]], "relaxed_in": "r²SCAN", "starting_structure": "a calculated one from the Open Quantum Materials Database"}, "ground_state": {"method": "r²SCAN", "program": "dft", "energy_above_hull_meV_per_atom": 9, "magnetic_order": "none"}, "notes_on_the_results": {"notes": ["The mean ε₁ first rises through zero at 1.29 eV, but with an ε₂ of 21 that is too damped to count as a plasmon. The lowest zero that is sharp, or has little loss, is the plasmon at 18.97 eV.", "Up to 8 eV, the mean ε₂ of the transitions between bands has local peaks of 25 at 0.8 eV and 11 at 5.0 eV. It is already over 1 at 0.3 eV, the lowest energy that is looked at, so no onset is given. A clear window, in which it stays under 1 just above the plasmon, is looked for only where the plasmon lies under 5 eV.", "Between 0.5 and 5 eV, a small sphere of it in water absorbs with its most prominent peak at 4.27 eV, where its cross-section for each volume is 48 μm² per μm³ and ε is 0.78 + 6.5i. The sphere's plasmon needs ε₁ near −3.5 and a small ε₂.", "From 1.16 eV to 1.56 eV, ε₁ is negative for one polarisation and positive for another, and that is the widest of several such stretches. But to count as hyperbolic it has to be larger in size than ε₂ in both, and no such range is 0.05 eV wide. Within that stretch it comes nearest at 1.36 eV, where ε is 1.3 + 20i across c and −1.3 + 21i along c."]}, "run_times": {"this_property": ["r²SCAN single point with independent-particle optics (8 atoms, 490 k-points, 245-point k-mesh for the optics, 117 bands, k·p interpolation between the k-points): 99 s on 4 vCPUs (AMD EPYC)."]}}